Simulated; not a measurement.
{"material": "amorphous SiO₂/largely crystalline HfO₂ with an oxide layer of 75% Nb and 25% Zr", "family": "dipole layers between amorphous silica and largely crystalline hafnia", "design": {"dopant": "Nb", "codopant": "Zr", "share": 25}, "added_cations_1e14_per_cm2": {"Nb": 5.44, "Zr": 1.81}, "method": "Learned potentials made this structure. NEP89 quenched the two films, and PET-MAD relaxed them, and then, with every mass set to 25 u, melted the middle of the stack at 5000 K, held it at 3200 K for 4.5 ps, cooled it to 1400 K in 9 ps and then to 100 K, and relaxed it. r²SCAN at 500 eV (PAW, Γ point, dipole correction) then relaxed it for up to 12 steps, towards 0.12 eV/Å. Atoms tagged 0 stayed where the potentials put them, and those tagged 2 moved as one body. The undoped stacks' and crystalline oxides' values were calculated beforehand in the DFT code, with the same PAW files. A threshold shift is the vacuum step of a blank, which is the same stack with a layer of HfO₂, less this stack's.", "check_against_measurements": "This method missed its check: for six elements, differences between mean shifts were 0.32 V off, where 0.25 was allowed and predicting no change gives 0.44. That supports a large change's direction, and not its size. The other quantities are unchecked. No measured shift was compared for Nb. No measured shift was compared for Zr.", "limits": "There is no silicon channel, gate metal or fixed charge, and the layer was put at the interface by hand. The potentials have no explicit long-range electrostatics. PET-MAD's energies favour large dipoles more than r²SCAN's do, so it probably exaggerates differences between layers. The slab's free faces can set its gap. The melt's height is fixed by an assumed volume for each oxide, which the added thickness mostly repeats.", "note": "This is one small glass. Its step scatters from glass to glass by 0.6 to 1.2 V, depending on the layer, so only the mean of many is a prediction. A state's shares are as the DFT code divides it among the atoms, and another division would give other shares.", "zero_of_the_shifts": "The blank only adds HfO₂ to HfO₂, which should shift nothing, yet its vacuum step lies 0.26 ± 0.05 V from that of the stack with no layer, for an unknown cause. So the zero of these shifts is unsure by about that much, and those from the blank were mostly more negative than the measured ones. This layer's mean shift is negative from the blank and positive from the stack with no layer, so the calculation doesn't show which way it moves a threshold.", "threshold_shift_of_all_cells_V": {"mean": -0.156, "standard_error": 0.06, "cells": 126, "mean_from_the_stack_with_no_layer": 0.112}, "r2SCAN": {"vacuum_step_hafnia_less_silica_eV": -1.047, "slab_gap_eV": 2.968, "highest_filled_state_shares": {"Si": 0.0, "O": 0.95, "Hf": 0.05, "Zr": 0.0, "Nb": 0.0}, "lowest_empty_state_shares": {"Si": 0.01, "O": 0.33, "Hf": 0.02, "Zr": 0.01, "Nb": 0.62}, "threshold_shift_V": -1.258, "largest_force_left_eV_per_angstrom": 0.102, "dopants": {"Nb": {"effective_coordination_number": 5.15, "oxygen_bond_angstrom": 1.949, "share_of_its_oxygens_on_Si": 0.38, "share_of_its_oxygens_on_Hf": 0.46}, "Zr": {"effective_coordination_number": 5.28, "oxygen_bond_angstrom": 2.078, "share_of_its_oxygens_on_Si": 0.55, "share_of_its_oxygens_on_Hf": 0.18}}, "Si_O_Si_bridges": 39, "oxygens_on_one_Si": 18, "O_O_bonds": 0}, "structure_from_the_learned_potentials": {"cell_angstrom": [10.5, 10.5, 30.0], "elements": "Si O Si Si Si O O Si O O Si O O O O O Si O Si O O O O Si O Si Si O O O O Si O O O Si Si Si O O O Si Si Si Si O Si O O O O O O Si O O Si O O O O O O O O O Si O O Si O O Hf Hf O O O O Hf O Hf O O O O O O O Hf O O O O Hf Hf O O O Hf Hf O O Hf Hf O O O Hf O O O O O O O Hf Hf O Hf O O O O O O O O Hf O Hf O Hf Hf O O Hf O Hf O Hf O Hf Hf O Zr O O Nb Nb O O O O O O O O O Nb O O O Nb Nb O Zr O Nb O O O", "tags": "000101000001100001110101011000110100001110110110101011000011010011101011212221211122111211212222122122212211221122212211112211121211211221221111111111111111111111111111111", "positions_angstrom": [[4.517, 4.554, 6.306], [3.075, 4.313, 6.999], [4.161, 9.939, 6.323], [7.216, 8.369, 12.376], [8.043, 7.101, 6.388], [1.992, 9.838, 11.553], [4.951, 3.144, 5.649], [3.866, 0.668, 8.804], [1.1, 3.578, 8.666], [8.564, 9.489, 8.754], [5.426, 1.963, 6.666], [10.158, 4.097, 13.231], [7.693, 3.998, 12.062], [9.339, 2.092, 8.394], [1.422, 2.11, 6.558], [8.844, 5.83, 5.792], [1.598, 0.598, 7.139], [3.217, 9.385, 14.826], [6.933, 2.613, 17.649], [7.768, 8.413, 10.866], [9.036, 8.365, 6.45], [3.885, 5.904, 11.566], [6.899, 2.22, 7.232], [0.176, 6.69, 10.987], [2.257, 0.732, 8.618], [4.956, 7.014, 11.116], [9.119, 8.862, 10.119], [7.51, 6.721, 7.886], [4.508, 1.939, 8.02], [8.569, 0.456, 6.497], [3.367, 0.624, 16.796], [0.596, 9.325, 12.199], [5.689, 4.797, 7.412], [6.539, 4.125, 17.139], [2.621, 10.382, 6.103], [6.006, 6.187, 8.185], [9.541, 4.578, 6.507], [8.461, 1.982, 7.013], [4.218, 8.49, 11.064], [5.652, 6.394, 9.771], [9.95, 9.823, 11.138], [9.264, 9.726, 7.287], [6.854, 3.548, 13.362], [3.586, 0.435, 15.197], [1.624, 3.633, 7.113], [9.377, 5.873, 11.486], [9.26, 4.313, 11.87], [5.227, 0.574, 5.851], [6.049, 7.237, 12.308], [0.638, 4.596, 6.248], [2.711, 3.499, 11.869], [5.017, 7.252, 7.464], [1.704, 9.091, 17.246], [3.598, 9.945, 11.44], [9.304, 4.631, 8.141], [4.519, 5.859, 5.315], [5.155, 7.275, 5.838], [0.322, 10.137, 7.332], [5.91, 9.361, 15.342], [2.554, 1.68, 14.723], [6.736, 7.377, 5.454], [0.996, 7.304, 15.187], [4.384, 8.617, 5.416], [4.37, 9.854, 7.962], [0.248, 9.646, 13.728], [9.799, 3.45, 10.614], [2.52, 5.113, 11.852], [8.979, 3.137, 5.991], [3.976, 0.379, 12.707], [10.008, 3.449, 9.026], [4.18, 0.508, 10.342], [1.398, 5.64, 10.779], [3.702, 2.848, 23.165], [1.975, 6.882, 20.483], [8.945, 1.437, 22.68], [3.704, 1.476, 24.639], [1.954, 3.966, 22.863], [4.405, 5.643, 19.135], [0.203, 2.851, 23.16], [5.738, 2.208, 18.628], [5.507, 1.574, 20.523], [4.211, 8.626, 17.28], [5.45, 1.437, 22.679], [3.699, 6.736, 24.61], [7.214, 2.76, 21.037], [1.939, 9.026, 19.717], [8.901, 7.771, 19.096], [1.957, 9.223, 22.851], [5.525, 6.691, 20.435], [3.805, 2.661, 20.986], [7.202, 4.296, 24.684], [9.698, 4.898, 19.864], [3.698, 4.294, 24.685], [0.205, 8.106, 23.131], [5.45, 5.444, 24.249], [8.95, 3.963, 22.868], [6.12, 7.861, 18.836], [3.708, 9.532, 24.669], [8.955, 0.181, 24.257], [0.187, 8.731, 18.716], [5.45, 3.964, 22.873], [0.204, 4.296, 24.678], [7.205, 8.102, 23.135], [3.293, 10.028, 18.633], [0.201, 6.736, 24.603], [5.448, 6.691, 22.657], [1.014, 6.835, 18.492], [8.736, 6.393, 20.626], [5.459, 9.22, 22.854], [1.954, 6.696, 22.653], [3.261, 6.314, 16.357], [2.056, 5.449, 13.394], [7.199, 1.478, 24.641], [0.206, 9.534, 24.669], [0.204, 1.477, 24.63], [8.795, 1.726, 20.462], [3.706, 8.103, 23.133], [7.199, 6.736, 24.612], [1.989, 2.22, 16.94], [3.751, 7.614, 21.02], [7.186, 9.828, 17.632], [8.371, 2.234, 18.44], [8.946, 6.692, 22.654], [7.209, 9.533, 24.674], [0.158, 7.658, 20.974], [1.894, 4.911, 20.094], [9.427, 10.468, 19.13], [1.954, 5.444, 24.242], [9.808, 9.279, 16.892], [7.199, 2.85, 23.166], [0.135, 2.477, 21.009], [7.517, 9.229, 19.532], [8.952, 5.444, 24.244], [2.359, 1.336, 18.888], [7.03, 5.45, 20.488], [5.457, 0.182, 24.258], [1.958, 1.44, 22.678], [0.221, 5.009, 18.246], [8.954, 9.221, 22.852], [1.957, 0.182, 24.255], [7.304, 0.332, 20.652], [1.928, 2.902, 20.23], [4.569, 5.051, 17.324], [4.79, 10.343, 19.838], [3.716, 2.31, 13.094], [5.262, 3.514, 13.132], [5.878, 6.404, 16.408], [2.594, 8.014, 16.048], [0.518, 5.284, 14.513], [7.311, 2.019, 13.647], [0.649, 7.683, 12.173], [0.881, 4.325, 16.006], [3.436, 3.519, 16.95], [0.969, 3.204, 18.398], [6.686, 9.878, 12.819], [8.345, 8.053, 13.443], [7.32, 1.64, 16.367], [10.146, 7.615, 9.764], [8.975, 0.577, 17.049], [4.996, 1.177, 14.785], [7.189, 7.967, 21.087], [8.972, 5.125, 17.236], [7.723, 5.662, 16.024], [6.14, 8.358, 16.876], [8.468, 10.336, 15.168], [9.605, 8.422, 14.923], [0.001, 1.431, 16.602], [6.799, 0.373, 14.413], [7.905, 7.609, 16.18], [9.357, 6.156, 14.845], [7.239, 4.551, 14.568]]}, "structure_after_r2SCAN": {"cell_angstrom": [10.5, 10.5, 30.0], "elements": "Si O Si Si Si O O Si O O Si O O O O O Si O Si O O O O Si O Si Si O O O O Si O O O Si Si Si O O O Si Si Si Si O Si O O O O O O Si O O Si O O O O O O O O O Si O O Si O O Hf Hf O O O O Hf O Hf O O O O O O O Hf O O O O Hf Hf O O O Hf Hf O O Hf Hf O O O Hf O O O O O O O Hf Hf O Hf O O O O O O O O Hf O Hf O Hf Hf O O Hf O Hf O Hf O Hf Hf O Zr O O Nb Nb O O O O O O O O O Nb O O O Nb Nb O Zr O Nb O O O", "tags": "000101000001100001110101011000110100001110110110101011000011010011101011212221211122111211212222122122212211221122212211112211121211211221221111111111111111111111111111111", "positions_angstrom": [[4.517, 4.554, 6.306], [3.075, 4.313, 6.999], [4.161, 9.939, 6.323], [7.294, 8.247, 12.422], [8.043, 7.101, 6.388], [2.036, 9.784, 11.599], [4.951, 3.144, 5.649], [3.866, 0.668, 8.804], [1.1, 3.578, 8.666], [8.564, 9.489, 8.754], [5.426, 1.963, 6.666], [10.246, 3.977, 13.242], [7.764, 3.87, 12.144], [9.339, 2.092, 8.394], [1.422, 2.11, 6.558], [8.844, 5.83, 5.792], [1.598, 0.598, 7.139], [3.342, 9.162, 14.868], [7.037, 2.336, 17.767], [7.812, 8.356, 10.895], [9.036, 8.365, 6.45], [3.922, 5.838, 11.594], [6.899, 2.22, 7.232], [0.216, 6.594, 10.996], [2.257, 0.732, 8.618], [4.989, 6.951, 11.134], [9.144, 8.799, 10.111], [7.51, 6.721, 7.886], [4.508, 1.939, 8.02], [8.569, 0.456, 6.497], [3.487, 0.348, 16.873], [0.638, 9.23, 12.215], [5.689, 4.797, 7.412], [6.656, 3.852, 17.249], [2.621, 10.382, 6.103], [6.006, 6.187, 8.185], [9.541, 4.578, 6.507], [8.461, 1.982, 7.013], [4.259, 8.428, 11.051], [5.661, 6.349, 9.77], [10.004, 9.734, 11.137], [9.264, 9.726, 7.287], [6.945, 3.359, 13.435], [3.706, 0.207, 15.27], [1.624, 3.633, 7.113], [9.419, 5.787, 11.524], [9.318, 4.224, 11.912], [5.227, 0.574, 5.851], [6.088, 7.157, 12.319], [0.638, 4.596, 6.248], [2.826, 3.38, 11.889], [5.017, 7.252, 7.464], [1.824, 8.773, 17.315], [3.637, 9.878, 11.435], [9.304, 4.631, 8.141], [4.519, 5.859, 5.315], [5.155, 7.275, 5.838], [0.322, 10.137, 7.332], [6.032, 9.187, 15.477], [2.649, 1.435, 14.804], [6.736, 7.377, 5.454], [1.098, 7.097, 15.202], [4.384, 8.617, 5.416], [4.37, 9.854, 7.962], [0.286, 9.49, 13.758], [9.815, 3.4, 10.612], [2.585, 4.994, 11.888], [8.979, 3.137, 5.991], [4.079, 0.264, 12.716], [10.008, 3.449, 9.026], [4.175, 0.47, 10.339], [1.434, 5.52, 10.83], [3.814, 2.44, 23.288], [2.085, 6.545, 20.597], [9.057, 1.029, 22.803], [3.816, 1.067, 24.763], [2.067, 3.558, 22.986], [4.505, 5.342, 19.199], [0.315, 2.443, 23.284], [5.85, 1.916, 18.751], [5.618, 1.233, 20.637], [4.321, 8.338, 17.336], [5.563, 1.029, 22.802], [3.812, 6.327, 24.734], [7.334, 2.402, 21.158], [2.05, 8.697, 19.798], [9.022, 7.443, 19.212], [2.069, 8.814, 22.974], [5.636, 6.352, 20.527], [3.909, 2.29, 21.106], [7.315, 3.888, 24.807], [9.806, 4.559, 19.939], [3.811, 3.885, 24.808], [0.318, 7.697, 23.254], [5.563, 5.036, 24.372], [9.063, 3.554, 22.992], [6.213, 7.572, 18.937], [3.82, 9.123, 24.792], [9.067, -0.227, 24.38], [0.299, 8.41, 18.796], [5.562, 3.555, 22.996], [0.317, 3.888, 24.801], [7.317, 7.694, 23.259], [3.389, 9.728, 18.716], [0.314, 6.327, 24.726], [5.56, 6.282, 22.78], [1.116, 6.509, 18.604], [8.857, 6.046, 20.738], [5.572, 8.812, 22.977], [2.067, 6.287, 22.776], [3.362, 6.054, 16.393], [2.143, 5.283, 13.441], [7.312, 1.069, 24.764], [0.319, 9.125, 24.792], [0.316, 1.068, 24.754], [8.914, 1.374, 20.588], [3.819, 7.695, 23.256], [7.312, 6.328, 24.735], [2.113, 1.938, 17.034], [3.866, 7.259, 21.139], [7.322, 9.543, 17.764], [8.474, 1.913, 18.55], [9.059, 6.284, 22.777], [7.321, 9.124, 24.798], [0.269, 7.288, 21.104], [2.01, 4.582, 20.239], [9.551, 10.145, 19.247], [2.066, 5.036, 24.365], [9.925, 8.987, 16.981], [7.312, 2.441, 23.289], [0.252, 2.127, 21.117], [7.63, 8.886, 19.657], [9.064, 5.035, 24.367], [2.465, 1.024, 18.973], [7.146, 5.124, 20.528], [5.57, -0.227, 24.381], [2.07, 1.031, 22.801], [0.323, 4.701, 18.332], [9.067, 8.812, 22.975], [2.07, -0.227, 24.378], [7.406, -0.008, 20.763], [2.04, 2.58, 20.346], [4.676, 4.784, 17.383], [4.903, 10.022, 19.896], [3.764, 2.161, 13.159], [5.354, 3.309, 13.199], [5.99, 6.155, 16.515], [2.726, 7.767, 16.073], [0.62, 5.094, 14.588], [7.447, 1.848, 13.747], [0.728, 7.594, 12.152], [0.972, 4.065, 16.035], [3.553, 3.248, 16.996], [1.134, 2.929, 18.492], [6.786, 9.736, 12.939], [8.43, 7.861, 13.466], [7.411, 1.366, 16.478], [10.153, 7.523, 9.773], [9.083, 0.287, 17.173], [5.097, 0.976, 14.855], [7.303, 7.606, 21.198], [9.086, 4.861, 17.312], [7.83, 5.426, 16.116], [6.249, 8.118, 16.973], [8.586, 10.104, 15.276], [9.693, 8.216, 14.964], [0.1, 1.15, 16.727], [6.917, 0.216, 14.541], [7.994, 7.378, 16.238], [9.445, 5.943, 14.926], [7.294, 4.356, 14.66]]}, "run_times": ["melt and quench of 2 cells with the learned potential PET-MAD, 64 runs (171 atoms): 4,089 to 6,558 s each on 4 vCPUs (AMD EPYC).", "r²SCAN relaxation, 128 runs (171 atoms): 105 to 1,025 s each on 16 vCPUs (AMD EPYC, Intel Xeon).", "HSE06 single point, 4 runs (171 atoms): 503 to 756 s each on 16 vCPUs (AMD EPYC)."]}